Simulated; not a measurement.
{"material": "amorphous Ti₀.₉B₀.₁O₁.₉₅ on 4H-SiC", "family": "amorphous insulators on GaN and silicon carbide", "design": {"channel": "4H-SiC", "host": "Ti", "guest": "B", "share": 0.1, "nitrogen": 0}, "what": "one cell of amorphous Ti₀.₉B₀.₁O₁.₉₅", "formula": "Ti32B4O70", "method": "Quenched from the melt with the learned potential PET-MAD, which also gave the vibrations, and relaxed with its cell in r²SCAN (our DFT code). The gap with vibrations is from one snapshot, so its difference from the gap at rest is noisy. A gap is at Γ. It passes over one filled level for every 20 anions, and up to as many empty ones that are spread over fewer than ten atoms. The number of empty levels that are passed over is 0 in r²SCAN, 0 in HSE06, and in dielectric-dependent PBE0 0 at rest and 2 in the snapshot. So those four gaps may not all end on the same level. With no empty level passed over in each, and the same filled ones, the gaps would be 3.33, 4.51, 5.27 and 4.63 eV. Our DFT code is version 0.2.0, and VASP is version 6.6.1, in our patched build r10. PET-MAD gives forces in two ways, as the gradient of its energy and by a quicker direct prediction, which needn't agree with it. This cell was quenched with the gradient, and the glasses in the method's own check against measurements with the direct forces. The optical permittivity is from r²SCAN in VASP.", "check_against_measurements": {"summary": "Barriers for holes were compared with 18 photoemission values from three groups, mostly of simple oxides on GaN. A change of insulator within one group's values was 0.63 eV off, against 1.03 eV for predicting no change, but among the metal oxides alone it was hardly better than predicting no change. Barriers for electrons failed the same check (1.6 eV off, no better than no change), and oxynitrides, the interface's own dipole and the other properties are unchecked.", "properties": {"barrier for holes": {"bar": "missed, with an error in a change of 0.63 eV, where 0.5 was allowed and predicting no change gives 1.03", "least_change_taken_as_resolved": "0.65 eV"}}, "failed": {"barrier for electrons": "an error in a change of 1.63 eV, against a bar of 0.50 and 1.60 for predicting no change"}}, "known_limit": "Against 12 measured cases on GaN and SiC, ten of this method's conduction edges were within about 0.8 eV, as often high as low. MgO's was about 3 eV too low, and that of an oxide of Al and Ti 1.5 eV too high. So a change in the barrier for electrons between insulators was no better than predicting none.", "caveats": ["By our own rule, a cell is partly crystallised if its cations' strongest Bragg peak is over half a perfect crystal's. Glassy ones have 0.15 to 0.4 of it, and some lie between.", "The hybrid's gaps of these glasses can miss those of real films by about 2 eV either way. Silica's is 9.9 eV against a measured 8.9 (Afanas'ev and Stesmans, 2000), and MgO's barriers on GaN are 2.3 eV for holes and 0.1 for electrons, against a measured 1.2 and 2.8 (Supardan and colleagues, 2019)."], "quench_ps": 15.0, "partly_crystallised": false, "density_g_cm3": 2.888, "optical_permittivity_zz": 4.003, "gap_ev": {"r2scan": 3.334, "hse06": 4.508, "dielectric_dependent_pbe0": 5.274, "dielectric_dependent_pbe0_with_vibrations": null}, "cations": {"B": {"anions_around": 3.0, "median_bond_angstrom": 1.371}, "Ti": {"anions_around": 4.906, "median_bond_angstrom": 1.87}}, "largest_force_left_ev_angstrom": 0.017, "structure_from_learned_potential": {"lattice_angstrom": [[11.609, 0.0, 0.0], [0.0, 11.609, 0.0], [0.0, 0.0, 11.609]], "sites_fractional": [["O", 0.1618, 0.9108, 0.7734], ["B", 0.4141, 0.7633, 0.905], ["Ti", 0.6676, 0.843, 0.6139], ["Ti", 0.5488, 0.5779, 0.5785], ["Ti", 0.6187, 0.4078, 0.9712], ["Ti", 0.4095, 0.5168, 0.8337], ["O", 0.6776, 0.2311, 0.4349], ["O", 0.12, 0.5796, 0.3386], ["O", 0.9435, 0.8294, 0.3792], ["O", 0.1266, 0.5153, 0.0678], ["O", 0.0114, 0.3959, 0.8588], ["O", 0.5841, 0.1068, 0.904], ["O", 0.8437, 0.6345, 0.3041], ["Ti", 0.3626, 0.1353, 0.5607], ["O", 0.5216, 0.5452, 0.9496], ["Ti", 0.552, 0.1391, 0.0635], ["B", 0.9286, 0.1004, 0.8654], ["Ti", 0.9108, 0.7663, 0.2421], ["B", 0.119, 0.2048, 0.0846], ["Ti", 0.6367, 0.0565, 0.4654], ["O", 0.0126, 0.2339, 0.1312], ["O", 0.2779, 0.7999, 0.3849], ["O", 0.4817, 0.7598, 0.0025], ["O", 0.7596, 0.3688, 0.9087], ["O", 0.3594, 0.5335, 0.2683], ["Ti", 0.5077, 0.5642, 0.3214], ["Ti", 0.1517, 0.2862, 0.393], ["O", 0.0484, 0.1762, 0.3534], ["O", 0.9212, 0.6728, 0.074], ["Ti", 0.7989, 0.6082, 0.4453], ["O", 0.263, 0.2031, 0.4577], ["O", 0.8953, 0.0548, 0.197], ["O", 0.3438, 0.793, 0.6378], ["O", 0.2122, 0.5859, 0.5641], ["O", 0.378, 0.6725, 0.843], ["Ti", 0.0869, 0.6837, 0.0602], ["O", 0.8968, 0.1853, 0.9425], ["Ti", 0.1416, 0.4113, 0.945], ["Ti", 0.0498, 0.0759, 0.2393], ["O", 0.3793, 0.8769, 0.8823], ["O", 0.9711, 0.9976, 0.8943], ["O", 0.0127, 0.9921, 0.5274], ["O", 0.5147, 0.372, 0.8348], ["Ti", 0.8778, 0.3163, 0.8259], ["Ti", 0.0115, 0.856, 0.833], ["O", 0.79, 0.7593, 0.5329], ["O", 0.2249, 0.6818, 0.1571], ["O", 0.4436, 0.5047, 0.679], ["O", 0.6712, 0.5013, 0.0859], ["Ti", 0.6024, 0.6399, 0.0613], ["O", 0.64, 0.5963, 0.4395], ["O", 0.1401, 0.9615, 0.315], ["O", 0.4103, 0.0756, 0.0369], ["O", 0.8794, 0.2098, 0.5293], ["O", 0.7956, 0.8456, 0.1783], ["O", 0.7778, 0.2858, 0.2006], ["O", 0.1605, 0.1037, 0.1277], ["Ti", 0.0865, 0.5424, 0.4872], ["O", 0.1078, 0.749, 0.9288], ["Ti", 0.5241, 0.3326, 0.6843], ["Ti", 0.3046, 0.9173, 0.7278], ["O", 0.5636, 0.4204, 0.3054], ["O", 0.122, 0.7934, 0.533], ["O", 0.8884, 0.7784, 0.9008], ["Ti", 0.6407, 0.284, 0.2862], ["O", 0.1731, 0.2712, 0.0057], ["O", 0.6018, 0.6982, 0.6539], ["O", 0.2702, 0.4547, 0.8704], ["O", 0.6232, 0.4217, 0.5883], ["O", 0.1926, 0.3666, 0.2648], ["O", 0.9566, 0.6286, 0.5282], ["Ti", 0.9519, 0.7953, 0.5399], ["Ti", 0.7165, 0.9781, 0.183], ["Ti", 0.1509, 0.9361, 0.4764], ["O", 0.4314, 0.6238, 0.4717], ["O", 0.9152, 0.1421, 0.7532], ["O", 0.5565, 0.6611, 0.213], ["O", 0.7612, 0.0102, 0.5685], ["O", 0.2578, 0.9999, 0.5712], ["O", 0.0588, 0.8058, 0.175], ["O", 0.3916, 0.2708, 0.637], ["O", 0.9443, 0.8486, 0.69], ["O", 0.6393, 0.9287, 0.7438], ["O", 0.7288, 0.7085, 0.0023], ["Ti", 0.5652, 0.0662, 0.7625], ["Ti", 0.767, 0.3341, 0.5428], ["B", 0.8451, 0.7197, 0.9911], ["Ti", 0.8985, 0.0807, 0.5979], ["O", 0.5716, 0.9494, 0.1203], ["O", 0.5788, 0.9074, 0.5118], ["O", 0.8214, 0.4484, 0.4598], ["O", 0.3198, 0.8933, 0.1547], ["O", 0.8291, 0.3599, 0.6865], ["O", 0.6931, 0.0076, 0.333], ["Ti", 0.2165, 0.8213, 0.2399], ["Ti", 0.2982, 0.7091, 0.518], ["O", 0.4842, 0.1038, 0.4763], ["O", 0.0849, 0.3883, 0.4929], ["Ti", 0.43, 0.923, 0.0509], ["O", 0.7236, 0.0995, 0.0758], ["Ti", 0.8564, 0.1882, 0.1119], ["Ti", 0.2141, 0.5199, 0.2261], ["O", 0.613, 0.1957, 0.6789], ["O", 0.5523, 0.2951, 0.0509], ["O", 0.4093, 0.048, 0.716], ["O", 0.5591, 0.17, 0.2287]]}, "structure_after_r2scan": {"lattice_angstrom": [[11.495, 0.103, -0.07], [0.103, 11.508, -0.106], [-0.07, -0.106, 11.715]], "sites_fractional": [["O", 0.1586, 0.9117, 0.7735], ["B", 0.4106, 0.7671, 0.9057], ["Ti", 0.6721, 0.8422, 0.6176], ["Ti", 0.5516, 0.5783, 0.5804], ["Ti", 0.6122, 0.4088, 0.9736], ["Ti", 0.4057, 0.5187, 0.8332], ["O", 0.6819, 0.2272, 0.4404], ["O", 0.1274, 0.5882, 0.3376], ["O", 0.9396, 0.8276, 0.3755], ["O", 0.1275, 0.5131, 0.0673], ["O", 0.0076, 0.3943, 0.8666], ["O", 0.5788, 0.1076, 0.9082], ["O", 0.8461, 0.6279, 0.3001], ["Ti", 0.3615, 0.1376, 0.5612], ["O", 0.5138, 0.5461, 0.9559], ["Ti", 0.5461, 0.1433, 0.0651], ["B", 0.9234, 0.0961, 0.8676], ["Ti", 0.9084, 0.7616, 0.2393], ["B", 0.1175, 0.2022, 0.0822], ["Ti", 0.6385, 0.0525, 0.468], ["O", 0.0096, 0.236, 0.124], ["O", 0.2792, 0.8048, 0.3882], ["O", 0.4774, 0.7634, 0.0038], ["O", 0.7536, 0.3689, 0.9083], ["O", 0.3632, 0.5355, 0.2736], ["Ti", 0.5148, 0.5695, 0.3236], ["Ti", 0.1545, 0.288, 0.385], ["O", 0.0469, 0.1801, 0.3463], ["O", 0.9212, 0.6742, 0.0662], ["Ti", 0.8043, 0.607, 0.4425], ["O", 0.2639, 0.2, 0.4518], ["O", 0.8938, 0.0542, 0.1945], ["O", 0.3452, 0.7941, 0.6411], ["O", 0.2194, 0.5837, 0.5648], ["O", 0.3728, 0.6757, 0.8438], ["Ti", 0.088, 0.6825, 0.0574], ["O", 0.8865, 0.1819, 0.9424], ["Ti", 0.1425, 0.4075, 0.9466], ["Ti", 0.0497, 0.073, 0.2373], ["O", 0.378, 0.8821, 0.8818], ["O", 0.964, 0.9916, 0.8992], ["O", 0.0127, 0.9851, 0.521], ["O", 0.5131, 0.3741, 0.833], ["Ti", 0.8747, 0.3149, 0.8295], ["Ti", 0.0079, 0.853, 0.8308], ["O", 0.7924, 0.7584, 0.5317], ["O", 0.2307, 0.6798, 0.1533], ["O", 0.4457, 0.5107, 0.6802], ["O", 0.6718, 0.5035, 0.0862], ["Ti", 0.6016, 0.6429, 0.0624], ["O", 0.6433, 0.5974, 0.4413], ["O", 0.1391, 0.96, 0.3145], ["O", 0.4025, 0.0807, 0.0392], ["O", 0.888, 0.2052, 0.5338], ["O", 0.7909, 0.8426, 0.176], ["O", 0.7779, 0.2869, 0.2061], ["O", 0.1579, 0.0995, 0.1258], ["Ti", 0.0932, 0.5456, 0.4826], ["O", 0.1085, 0.7506, 0.9295], ["Ti", 0.5253, 0.3337, 0.6833], ["Ti", 0.3023, 0.9204, 0.7292], ["O", 0.5684, 0.4224, 0.3069], ["O", 0.1241, 0.789, 0.5311], ["O", 0.8862, 0.7667, 0.8875], ["Ti", 0.6444, 0.2827, 0.2937], ["O", 0.175, 0.2659, 0.0053], ["O", 0.6075, 0.6981, 0.6569], ["O", 0.2673, 0.4535, 0.8672], ["O", 0.6245, 0.4193, 0.5874], ["O", 0.1979, 0.3653, 0.2592], ["O", 0.9608, 0.6299, 0.524], ["Ti", 0.9535, 0.8011, 0.5356], ["Ti", 0.7147, 0.9799, 0.184], ["Ti", 0.1567, 0.9323, 0.4729], ["O", 0.435, 0.6274, 0.4728], ["O", 0.9175, 0.1377, 0.7567], ["O", 0.5583, 0.6654, 0.2144], ["O", 0.7646, 0.0089, 0.5697], ["O", 0.2555, 0.0022, 0.5726], ["O", 0.0587, 0.801, 0.1769], ["O", 0.3895, 0.2763, 0.6346], ["O", 0.9432, 0.858, 0.686], ["O", 0.6442, 0.931, 0.7463], ["O", 0.7261, 0.708, 0.9948], ["Ti", 0.5636, 0.0674, 0.7659], ["Ti", 0.7725, 0.3321, 0.5444], ["B", 0.8432, 0.7163, 0.9816], ["Ti", 0.9038, 0.0757, 0.6019], ["O", 0.5671, 0.9521, 0.1222], ["O", 0.5809, 0.9047, 0.5149], ["O", 0.8245, 0.446, 0.4619], ["O", 0.3174, 0.8955, 0.1588], ["O", 0.8308, 0.3569, 0.6894], ["O", 0.6939, 0.0043, 0.3347], ["Ti", 0.2185, 0.8174, 0.2407], ["Ti", 0.2985, 0.7101, 0.52], ["O", 0.4851, 0.1045, 0.4793], ["O", 0.0884, 0.3904, 0.4863], ["Ti", 0.4247, 0.9272, 0.0537], ["O", 0.719, 0.1005, 0.0778], ["Ti", 0.8532, 0.1887, 0.1121], ["Ti", 0.2192, 0.5202, 0.2259], ["O", 0.6136, 0.1947, 0.6844], ["O", 0.5422, 0.2999, 0.0521], ["O", 0.4073, 0.0514, 0.7164], ["O", 0.5609, 0.1724, 0.2297]]}, "notes_on_the_results": {"why_null": "Values of dielectric_dependent_pbe0_with_vibrations that aren't known to be sound are left out."}, "run_times": ["r²SCAN and HSE06 on the channel's crystal in our DFT code (8 atoms): 8 s on 16 vCPUs (Intel Xeon).", "melt and quench of the insulator on the channel with PET-MAD, 10 runs (283 atoms): 676 to 2,225 s each on 16 vCPUs (AMD EPYC, Intel Xeon).", "r²SCAN relaxation of the stack in our DFT code, 10 runs (379 atoms): 234 to 877 s each on 16 vCPUs (AMD EPYC, Intel Xeon).", "melt, quench and vibrations of the glass with PET-MAD, on its energy's gradient, 6 runs (106 atoms): 3,892 to 4,094 s each on 4 vCPUs (AMD EPYC).", "r²SCAN relaxation of the glass in our DFT code, 6 runs (106 atoms): 137 to 436 s each on 16 vCPUs (AMD EPYC, Intel Xeon).", "levels of the glass in our DFT code, once with HSE06 and twice with dielectric-dependent PBE0, 6 runs (106 atoms): 332 to 733 s each on 16 vCPUs (AMD EPYC, Intel Xeon)."]}